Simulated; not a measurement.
{"material": "amorphous Ga₇₉Si₂₁ oxide", "family": "amorphous oxide semiconductors", "design": {"base": "Ga", "second": "Si", "second_percent": 21, "third": null, "third_percent": 0, "fourth": null, "fourth_percent": 0}, "nominal_atomic_percent": {"Ga": 30.33, "O": 61.61, "Si": 8.06}, "method": "One cell of this glass, which learned potentials quenched from the melt and DFT then relaxed. One cell's values scatter about the glass's. Springs kept the hot anions from pairing. So fast a quench leaves more disorder than a real glass has, and the composition may really crystallise or unmix. VASP then calculated the cells in r²SCAN+rVV10 at one k-point, without spin. A learned potential proposes how the ions follow a strain or a field, and directions in which it slides are pinned. That can leave one cell's modulus a fifth too high. The moduli are Voigt's averages, an upper bound. Neighbours are counted within 1.32 times the cation's usual distance to its three nearest anions, and their means are over the cations. The mean bond length averages each kind of bond's median. The formation energy is from the elements' crystals and molecules, with no correction. The electrons' responses are plain r²SCAN's. The spectrum is of independent electrons on a finer mesh, with the empty bands raised by HSE06's shift. Tauc's line is fitted where α is 30,000 to 200,000 per cm, and no gap is given where it ends well below the cells' lowest transitions. The index is at 633 nm, from ε∞ in a finite field, with that spectrum's dispersion.", "check_against_measurements": {"summary": "Against measurements on dense films and bulk glasses of oxides and oxynitrides, this method's mean error, and its root-mean-square error in a change, were: density 1% low and 5% (45 cases); Young's modulus 18% low and 21% (29 cases); index 1% high and 3% (34 cases); dielectric constant κ 3% low and 37% (76 cases); Tauc gap 13% low and 23% (31 cases, and 1 with no value). Over amorphous materials of all sorts, they were 1% high and 2% for 50 bond lengths, and 1% high and 13% for 53 coordination numbers. No formation energy or thermal conductivity was compared.", "properties": {"density": {"bar": "met", "least_change_taken_as_resolved": "12%"}, "Young's modulus": {"bar": "missed, with an error in a change of 21% (23% among films), against a bar of 11% and 64% for predicting no change", "least_change_taken_as_resolved": "26%"}, "refractive index": {"bar": "missed, with an error in a change of 4.1% among films, against a bar of 3.5% and 19% for predicting no change", "least_change_taken_as_resolved": "7%"}, "dielectric constant κ": {"bar": "missed, with an error in a change of 37% (45% among films), against a bar of 15% and 90% for predicting no change", "least_change_taken_as_resolved": "57%"}, "mean bond length": {"bar": "missed, with an error in a change of 2.7% among films, against a bar of 2% and 22% for predicting no change", "least_change_taken_as_resolved": "4%"}, "mean coordination number": {"bar": "missed, with an error in a change of 13% (15% among films), against a bar of 10% and 69% for predicting no change", "least_change_taken_as_resolved": "17%"}}}, "atoms_in_the_cell": {"Ga": 30, "O": 61, "Si": 8}, "density_g_per_cm3": 4.304, "youngs_modulus_gpa": 84.657, "mean_coordination": 4.526, "mean_bond_length_angstrom": 1.841, "formation_energy_ev_per_atom": -2.183, "static_dielectric_constant": 9.446, "refractive_index": 1.749, "bulk_modulus_gpa": 75.508, "shear_modulus_gpa": 32.235, "electronic_dielectric_constant": 2.991, "hse06_gap_between_levels_at_gamma_ev": 3.803, "failures": [], "structure_from_the_learned_potential": {"cubic_cell_side_angstrom": 10.872, "positions_angstrom": {"Ga": [[10.264, 5.842, 9.796], [7.427, 7.341, 9.986], [3.686, 3.738, 3.498], [5.492, 5.843, 4.746], [4.673, 8.647, 10.662], [6.407, 1.278, 9.751], [8.453, 3.128, 6.768], [7.188, 4.86, 1.959], [5.685, 3.541, 7.494], [4.458, 0.709, 4.023], [4.894, 6.849, 7.783], [1.336, 10.352, 5.425], [6.746, 2.793, 4.624], [1.546, 8.008, 7.535], [7.537, 3.804, 9.873], [0.874, 4.765, 4.19], [7.134, 1.454, 2.013], [9.179, 8.842, 6.409], [6.964, 10.001, 4.172], [1.484, 3.52, 9.779], [10.171, 6.504, 2.53], [9.83, 1.447, 9.255], [2.169, 5.128, 1.31], [2.887, 4.952, 6.419], [8.074, 6.03, 7.5], [2.694, 6.166, 9.44], [4.3, 8.972, 6.032], [9.556, 0.799, 5.828], [9.993, 3.731, 1.064], [4.547, 3.534, 0.003]], "O": [[0.972, 5.285, 9.11], [6.506, 0.842, 3.656], [7.477, 4.211, 8.053], [9.283, 4.355, 10.319], [5.0, 8.115, 1.483], [2.815, 6.615, 7.549], [10.11, 5.705, 4.373], [10.652, 10.794, 2.304], [4.259, 7.197, 9.584], [8.421, 10.181, 5.243], [2.311, 6.718, 0.381], [1.864, 3.17, 3.988], [5.142, 10.044, 4.872], [1.101, 5.732, 2.676], [7.36, 6.97, 0.913], [9.085, 5.058, 2.036], [1.25, 8.978, 1.209], [6.347, 4.362, 0.328], [0.919, 3.896, 0.696], [8.691, 7.04, 6.027], [3.475, 2.031, 0.215], [0.527, 1.38, 5.469], [2.851, 0.811, 5.107], [3.864, 0.416, 2.34], [6.543, 2.332, 6.482], [9.488, 2.123, 1.593], [10.871, 7.466, 6.756], [3.958, 10.3, 10.675], [6.7, 4.631, 5.277], [7.006, 3.178, 2.715], [9.548, 4.889, 6.907], [10.164, 8.242, 2.881], [1.073, 5.346, 5.895], [6.584, 6.561, 8.469], [4.77, 2.549, 4.263], [3.76, 4.338, 1.778], [8.124, 0.016, 1.544], [1.428, 9.474, 3.856], [10.062, 0.203, 10.559], [8.073, 2.038, 9.984], [5.539, 2.891, 9.288], [7.055, 8.515, 3.18], [5.808, 1.151, 0.65], [3.149, 4.413, 9.99], [8.952, 6.827, 9.053], [9.203, 1.577, 7.523], [4.546, 4.931, 7.378], [5.028, 7.239, 5.845], [5.159, 8.876, 7.684], [7.942, 9.094, 7.77], [0.558, 2.25, 9.053], [6.123, 6.105, 2.923], [2.501, 9.233, 6.501], [3.691, 5.195, 4.645], [1.307, 8.124, 9.406], [6.477, 8.941, 9.913], [10.612, 6.936, 0.423], [6.234, 0.213, 8.38], [10.603, 10.089, 6.423], [2.526, 3.115, 6.526], [8.702, 2.38, 5.072]], "Si": [[6.521, 9.528, 8.33], [4.15, 0.683, 0.8], [6.36, 7.578, 2.104], [1.095, 7.827, 0.124], [9.625, 0.524, 1.205], [1.947, 2.161, 5.377], [10.273, 6.09, 5.992], [0.443, 9.353, 2.604]]}}, "structure_relaxed_by_dft": {"cubic_cell_side_angstrom": 10.83, "positions_angstrom": {"Ga": [[10.24, 5.778, 9.75], [7.431, 7.327, 9.948], [3.688, 3.727, 3.497], [5.472, 5.829, 4.732], [4.657, 8.622, 10.632], [6.35, 1.271, 9.688], [8.444, 3.129, 6.726], [7.165, 4.865, 1.934], [5.663, 3.525, 7.423], [4.465, 0.724, 4.01], [4.867, 6.83, 7.763], [1.354, 10.328, 5.417], [6.748, 2.778, 4.597], [1.51, 8.022, 7.506], [7.515, 3.777, 9.821], [0.879, 4.741, 4.15], [7.129, 1.478, 1.971], [9.172, 8.792, 6.391], [6.97, 9.977, 4.143], [1.537, 3.422, 9.774], [10.147, 6.475, 2.491], [9.793, 1.41, 9.221], [2.198, 5.086, 1.269], [2.857, 4.959, 6.409], [8.022, 5.997, 7.456], [2.667, 6.15, 9.395], [4.292, 8.948, 6.007], [9.533, 0.798, 5.798], [9.953, 3.671, 1.077], [4.56, 3.523, 0.007]], "O": [[0.988, 5.206, 9.072], [6.502, 0.862, 3.627], [7.439, 4.195, 8.013], [9.272, 4.282, 10.265], [4.982, 8.121, 1.511], [2.783, 6.623, 7.511], [10.058, 5.672, 4.325], [10.571, 10.766, 2.334], [4.235, 7.175, 9.561], [8.431, 10.142, 5.214], [2.291, 6.714, 0.383], [1.871, 3.142, 3.966], [5.144, 10.003, 4.835], [1.125, 5.71, 2.64], [7.334, 6.939, 0.926], [9.055, 5.026, 2.006], [1.216, 8.969, 1.204], [6.329, 4.365, 0.308], [0.925, 3.819, 0.722], [8.638, 6.995, 5.98], [3.394, 2.045, 0.144], [0.527, 1.38, 5.434], [2.864, 0.812, 5.11], [3.804, 0.501, 2.331], [6.547, 2.292, 6.447], [9.322, 2.075, 1.572], [10.809, 7.437, 6.705], [3.934, 10.275, 10.629], [6.67, 4.618, 5.315], [6.946, 3.196, 2.699], [9.52, 4.846, 6.87], [10.117, 8.213, 2.89], [1.053, 5.33, 5.861], [6.555, 6.547, 8.454], [4.764, 2.558, 4.309], [3.793, 4.299, 1.77], [8.031, 10.773, 1.528], [1.445, 9.444, 3.843], [10.007, 0.148, 10.527], [8.03, 1.995, 9.939], [5.495, 2.884, 9.226], [7.052, 8.447, 3.217], [5.74, 1.227, 0.641], [3.141, 4.429, 10.017], [8.94, 6.784, 9.004], [9.18, 1.573, 7.489], [4.512, 4.921, 7.366], [5.019, 7.224, 5.828], [5.131, 8.85, 7.67], [7.929, 9.048, 7.752], [0.591, 2.169, 9.024], [6.079, 6.077, 2.916], [2.504, 9.218, 6.487], [3.664, 5.198, 4.63], [1.252, 8.105, 9.367], [6.462, 8.929, 9.889], [10.554, 6.892, 0.434], [6.205, 0.222, 8.302], [10.6, 10.045, 6.447], [2.506, 3.115, 6.527], [8.699, 2.388, 5.014]], "Si": [[6.503, 9.494, 8.298], [4.084, 0.72, 0.779], [6.338, 7.552, 2.119], [1.068, 7.808, 0.129], [9.534, 0.462, 1.206], [1.95, 2.159, 5.369], [10.218, 6.053, 5.945], [0.432, 9.328, 2.613]]}}, "run_times": ["melt and quench on the learned potential PET-MAD-S 1.6, 6 runs (99 atoms): 1,923 to 4,540 s each on 16 vCPUs (AMD EPYC, Intel Xeon).", "r²SCAN+rVV10 relaxation in VASP, 6 runs (99 atoms): 463 to 1,542 s each on 16 vCPUs (AMD EPYC, Intel Xeon).", "r²SCAN response to a field in VASP, 4 runs (99 atoms): 1,075 to 2,278 s each on 16 vCPUs (AMD EPYC, Intel Xeon).", "r²SCAN+rVV10 force constants in VASP, 4 runs (99 atoms): 901 to 1,079 s each on 16 vCPUs (Intel Xeon).", "r²SCAN+rVV10 elastic constants in VASP, 6 runs (99 atoms): 1,430 to 2,176 s each on 16 vCPUs (AMD EPYC, Intel Xeon).", "HSE06 levels in VASP, 4 runs (99 atoms): 195 to 377 s each on 16 vCPUs (AMD EPYC, Intel Xeon).", "r²SCAN optical spectrum in VASP, 4 runs (99 atoms): 1,307 to 2,026 s each on 16 vCPUs (AMD EPYC, Intel Xeon)."]}